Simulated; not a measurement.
{"series": "added Br (3/4 for each (1×1) cell), on bare fcc (100) faces of the class: metal", "what_changes": "the material, and with it the slab's cell and thickness", "about": "These values are gathered from the members' own records, and the series may have further members that aren't given here. A pair of members is compared in the methods that have both. The methods disagree on it if two put it in opposite orders, each by more than any stated margin, and it's otherwise too close to tell if one is within that margin. Signs are counted likewise. A percentage is null where the mean size is within the margin. Agreement between methods doesn't show that they're right.", "quantities": [{"quantity": "the mean energy of 1/2 Br₂(g) → Br(surface), in eV", "methods_and_checks": ["r²SCAN+rVV10, on the lowest structures that a search on learned potentials and DFT's relaxations found. A mean or a change counts from the starting surface. RPBE and rev-vdW-DF2 are single points on the r²SCAN+rVV10 structures and lattice, and of those only rev-vdW-DF2 has dispersion. The cell keeps the untreated lattice, so a modified layer can be strained. Energies have no zero-point, thermal or spin–orbit terms, and none is a barrier. Against measurements, r²SCAN+rVV10 overbound atoms on metals by a mean 12% of their bonds (28% for halogens), where RPBE erred by 5%, and its shifts of levels were off by 38%. Both missed our marks."], "members": [{"member": "bare Ag(100), at 9.0 per nm²", "note": "Back bonds broken in the cell: 20. Added atoms that lie beneath a neighbour: 5. Atoms other than H, N, O, S and halogens that lie over 1.2 Å from the starting places that they best match: 3 Ag (up to 4.6 Å; 3 lifted by over 1.5 Å, and at most 4.5).", "r²SCAN+rVV10": -1.59, "RPBE": -0.91, "rev-vdW-DF2": -1.31}, {"member": "bare Al(100), at 9.4 per nm²", "note": "Back bonds broken in the cell: 27. Added atoms that lie beneath a neighbour: 4. Atoms other than H, N, O, S and halogens that lie over 1.2 Å from the starting places that they best match: 4 Al (up to 4.7 Å; 4 lifted by over 1.5 Å, and at most 4.0). New bonds among the surface's own atoms: 4 Al–Al.", "r²SCAN+rVV10": -1.98, "RPBE": -1.5, "rev-vdW-DF2": -1.83}, {"member": "bare Au(100), at 8.9 per nm²", "note": "Back bonds broken in the cell: 14. Added atoms that lie beneath a neighbour: 2. Atoms other than H, N, O, S and halogens that lie over 1.2 Å from the starting places that they best match: 2 Au (up to 4.0 Å; 2 lifted by over 1.5 Å, and at most 3.7).", "r²SCAN+rVV10": -1.12, "RPBE": -0.46, "rev-vdW-DF2": -0.92}, {"member": "bare Cu(100), at 11.8 per nm²", "note": "Back bonds broken in the cell: 20. Added atoms that lie beneath a neighbour: 2. Atoms other than H, N, O, S and halogens that lie over 1.2 Å from the starting places that they best match: 3 Cu (up to 5.2 Å; 3 lifted by over 1.5 Å, and at most 4.9).", "r²SCAN+rVV10": -1.61, "RPBE": -0.96, "rev-vdW-DF2": -1.36}, {"member": "bare Ir(100), at 10.2 per nm²", "note": "The added atoms lie on the surface, and break none of its back bonds.", "r²SCAN+rVV10": -1.65, "RPBE": -0.81, "rev-vdW-DF2": -1.45}, {"member": "bare Pd(100), at 9.9 per nm²", "note": "Back bonds broken in the cell: 16. Added atoms that lie beneath a neighbour: 4. Atoms other than H, N, O, S and halogens that lie over 1.2 Å from the starting places that they best match: 2 Pd (up to 5.5 Å; 2 lifted by over 1.5 Å, and at most 3.7). Its own record lists a doubt.", "r²SCAN+rVV10": -1.56, "RPBE": -0.83, "rev-vdW-DF2": -1.33}, {"member": "bare Rh(100), at 10.5 per nm²", "note": "Back bonds broken in the cell: 8. Added atoms that lie beneath a neighbour: 1. Atoms other than H, N, O, S and halogens that lie over 1.2 Å from the starting places that they best match: 1 Rh (up to 4.3 Å; 1 lifted by over 1.5 Å, and at most 3.9). Its own record lists a doubt.", "r²SCAN+rVV10": -1.81, "RPBE": -1.02, "rev-vdW-DF2": -1.55}], "agreement": {"margin": 0.03, "all methods": {"on_each_member's_sign": {"agree": 7, "disagree": 0}, "on_each_pair's_order": {"agree": 15, "disagree": 2, "too_close_to_tell": 4}}, "RPBE against r²SCAN+rVV10": {"on_each_member's_sign": {"agree": 7, "disagree": 0}, "on_each_pair's_order": {"agree": 16, "disagree": 2, "too_close_to_tell": 3}, "mean_difference": 0.69, "mean_absolute_difference_as_percent_of_the_mean_size": 42.7, "mean_absolute_difference_in_changes_between_members_as_percent_of_their_mean_size": 45.5}, "rev-vdW-DF2 against r²SCAN+rVV10": {"on_each_member's_sign": {"agree": 7, "disagree": 0}, "on_each_pair's_order": {"agree": 18, "disagree": 0, "too_close_to_tell": 3}, "mean_difference": 0.224, "mean_absolute_difference_as_percent_of_the_mean_size": 13.9, "mean_absolute_difference_in_changes_between_members_as_percent_of_their_mean_size": 17.8}}}, {"quantity": "the change of the work function, in eV", "methods_and_checks": [{"for": ["bare Ag(100), at 9.0 per nm²", "bare Al(100), at 9.4 per nm²", "bare Au(100), at 8.9 per nm²", "bare Cu(100), at 11.8 per nm²", "bare Pd(100), at 9.9 per nm²", "bare Rh(100), at 10.5 per nm²"], "about": "r²SCAN+rVV10, on the lowest structures that a search on learned potentials and DFT's relaxations found. A mean or a change counts from the starting surface. RPBE and rev-vdW-DF2 are single points on the r²SCAN+rVV10 structures and lattice, and of those only rev-vdW-DF2 has dispersion. The cell keeps the untreated lattice, so a modified layer can be strained. Energies have no zero-point, thermal or spin–orbit terms, and none is a barrier. Against measurements, r²SCAN+rVV10 overbound atoms on metals by a mean 12% of their bonds (28% for halogens), where RPBE erred by 5%, and its shifts of levels were off by 38%. Both missed our marks. A rebuilt layer's shift of levels depends on the structure that its search ended in, which all the methods share. In 76 such layers a second search moved it by a mean 22% (0.24 eV) in r²SCAN+rVV10, and by up to 2 eV, with a change of sign. It moved 78 plain overlayers' shifts by a mean 4%, and seven of those by 0.05 to 0.5 eV."}, {"for": ["bare Ir(100), at 10.2 per nm²"], "about": "r²SCAN+rVV10, on the lowest structures that a search on learned potentials and DFT's relaxations found. A mean or a change counts from the starting surface. RPBE and rev-vdW-DF2 are single points on the r²SCAN+rVV10 structures and lattice, and of those only rev-vdW-DF2 has dispersion. The cell keeps the untreated lattice, so a modified layer can be strained. Energies have no zero-point, thermal or spin–orbit terms, and none is a barrier. Against measurements, r²SCAN+rVV10 overbound atoms on metals by a mean 12% of their bonds (28% for halogens), where RPBE erred by 5%, and its shifts of levels were off by 38%. Both missed our marks."}], "members": [{"member": "bare Ag(100), at 9.0 per nm²", "r²SCAN+rVV10": 1.87, "RPBE": 1.76, "rev-vdW-DF2": 1.56}, {"member": "bare Al(100), at 9.4 per nm²", "r²SCAN+rVV10": 1.01, "RPBE": 1.01, "rev-vdW-DF2": 1.04}, {"member": "bare Au(100), at 8.9 per nm²", "r²SCAN+rVV10": 1.06, "RPBE": 1.02, "rev-vdW-DF2": 0.83}, {"member": "bare Cu(100), at 11.8 per nm²", "r²SCAN+rVV10": 1.39, "RPBE": 1.42, "rev-vdW-DF2": 1.31}, {"member": "bare Ir(100), at 10.2 per nm²", "r²SCAN+rVV10": -0.37, "RPBE": -0.39, "rev-vdW-DF2": -0.5}, {"member": "bare Pd(100), at 9.9 per nm²", "note": "Its own record lists a doubt.", "r²SCAN+rVV10": 0.82, "RPBE": 0.69, "rev-vdW-DF2": 0.48}, {"member": "bare Rh(100), at 10.5 per nm²", "note": "Its own record lists a doubt.", "r²SCAN+rVV10": 1.11, "RPBE": 1.04, "rev-vdW-DF2": 0.84}], "agreement": {"margin": 0.03, "all methods": {"on_each_member's_sign": {"agree": 7, "disagree": 0}, "on_each_pair's_order": {"agree": 18, "disagree": 2, "too_close_to_tell": 1}}, "RPBE against r²SCAN+rVV10": {"on_each_member's_sign": {"agree": 7, "disagree": 0}, "on_each_pair's_order": {"agree": 18, "disagree": 0, "too_close_to_tell": 3}, "mean_difference": -0.0486, "mean_absolute_difference_as_percent_of_the_mean_size": 5.2, "mean_absolute_difference_in_changes_between_members_as_percent_of_their_mean_size": 9.4}, "rev-vdW-DF2 against r²SCAN+rVV10": {"on_each_member's_sign": {"agree": 7, "disagree": 0}, "on_each_pair's_order": {"agree": 18, "disagree": 2, "too_close_to_tell": 1}, "mean_difference": -0.19, "mean_absolute_difference_as_percent_of_the_mean_size": 18.2, "mean_absolute_difference_in_changes_between_members_as_percent_of_their_mean_size": 21.5}}}]}